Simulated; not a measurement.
{"formula": "ZrAgZn14", "space_group": "Amm2", "property": "plasma frequency and Fermi velocity", "method": {"name": "r²SCAN", "program": "The DFT code and BoltzTraP2 26.3.1", "known_error": "In our tests on 28 metals, its plasma frequencies missed the measured ones by 13% in the median and were mostly too high, most of all in the magnets Fe and FeSn, at 1.7 and 2.6 times the measured."}, "notes": ["BoltzTraP2 interpolated the bands from 981 irreducible k-points. The sums over the Fermi surface are at 300 K, without spin–orbit coupling. The plasma frequency is Drude's, unscreened. All electrons are taken to have one mean free path λ, which isn't calculated. Correlations that make electrons heavier are left out."], "structure": {"cell": {"a": 8.429, "b": 6.307, "c": 9.2}, "sites": [["Zr", "2a", 0, 0, 0], ["Ag", "2a", 0, 0, 0.4377], ["Zn", "2b", 0.5, 0, 0.4115], ["Zn", "2b", 0.5, 0, 0.9825], ["Zn", "4c", 0.2457, 0, 0.2411], ["Zn", "4c", 0.2581, 0, 0.8038], ["Zn", "4d", 0, 0.2041, 0.7208], ["Zn", "4e", 0.5, 0.2104, 0.6998], ["Zn", "8f", 0.2592, 0.2139, 0.5242]], "relaxed_in": "r²SCAN", "starting_structure": "a calculated one from the Alexandria database"}, "values": {"plasma_frequency_eV": 4.7, "rms_fermi_velocity_1e5_m_per_s": 7.44, "resistivity_times_mean_free_path_1e-16_ohm_m2": 18.4, "lowest_plasma_frequency_eV": 4.22, "highest_plasma_frequency_eV": 5.21, "resistivity_times_mean_free_path_along_best_axis_1e-16_ohm_m2": 16.7, "resistivity_times_mean_free_path_along_worst_axis_1e-16_ohm_m2": 19.6}, "ground_state": {"method": "r²SCAN", "program": "dft", "energy_above_hull_meV_per_atom": 93, "magnetic_order": "none"}, "notes_on_the_results": {"notes": ["The plasma frequency is 5.21 eV along c, 4.61 along b and 4.22 along a, with a root mean square of 4.70. On their own k-mesh, these sums have 0.23 states per eV and atom at the Fermi level.", "The resistivity times λ is 16.7 × 10⁻¹⁶ Ω m² along c, 19.3 along a and 19.6 along b, with a harmonic mean of 18.4."]}, "run_times": {"this_property": ["r²SCAN single point with band energies, 7 runs (16 atoms, 245 k-points): from 26 s (bands at 64 k-points) to 1.9 min (bands at 981 k-points) on 16 vCPUs, summing to 8.2 min.", "BoltzTraP2, band interpolation and Boltzmann transport, 4 runs (16 atoms, 7 bands): from 8 s (159 irreducible k-points) to 11 s (981 irreducible k-points) on 4 vCPUs (Intel Xeon), summing to 37 s.", "Together these used 2.2 vCPU-hours."]}}